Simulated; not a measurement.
{"formula": "NbMnPd4", "space_group": "C2/m", "property": "altermagnetism and spin splitting", "method": {"name": "r²SCAN", "program": "dft", "known_error": "Its classing of a given order agreed with a second analysis for all 137 antiferromagnets in our tests, so it is as sure as the calculated order and structure."}, "notes": ["The remaining notes are on the crystal's structure and ground state.", "r²SCAN can give a metal moments that are too large, or that the real one lacks, and can choose the wrong order."], "values": {"is_altermagnet": false, "largest_spin_moment_within_a_sphere_μB": 4.11}, "structure": {"cell": {"a": 9.309, "b": 2.813, "c": 7.665, "beta": 114.37}, "sites": [["Nb", "2a", 0, 0, 0], ["Mn", "2c", 0, 0, 0.5], ["Pd", "4i", 0.3316, 0, 0.1702], ["Pd", "4i", 0.339, 0, 0.6644]], "relaxed_in": "r²SCAN", "starting_structure": "a calculated one from the Alexandria database"}, "ground_state": {"method": "r²SCAN", "program": "dft", "energy_above_hull_meV_per_atom": 73, "magnetic_order": "antiferromagnetic"}, "notes_on_the_results": {"notes": ["In the calculated order, spins are opposed in all of the Mn–Mn pairs at 2.81 Å. The real crystal's pattern can be another.", "It isn't an altermagnet, since a translation takes one spin's atoms to the other's, which makes the two spins' bands the same at every k-point. None of the orders that were searched is one."]}}